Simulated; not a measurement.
{"material": "amorphous SiO₂/largely crystalline HfO₂ with an oxide layer of 50% Hg and 50% Ta", "family": "dipole layers between amorphous silica and largely crystalline hafnia", "design": {"dopant": "Hg", "codopant": "Ta", "share": 50}, "added_cations_1e14_per_cm2": {"Hg": 3.63, "Ta": 3.63}, "method": "Learned potentials made this structure. NEP89 quenched the two films, and PET-MAD relaxed them, and then, with every mass set to 25 u, melted the middle of the stack at 5000 K, held it at 3200 K for 4.5 ps, cooled it to 1400 K in 9 ps and then to 100 K, and relaxed it. r²SCAN at 500 eV (PAW, Γ point, dipole correction) then relaxed it for up to 12 steps, towards 0.12 eV/Å. Atoms tagged 0 stayed where the potentials put them, and those tagged 2 moved as one body. The undoped stacks' and crystalline oxides' values were calculated beforehand in the DFT code, with the same PAW files. A threshold shift is the vacuum step of a blank, which is the same stack with a layer of HfO₂, less this stack's.", "check_against_measurements": "This method missed its check: for six elements, differences between mean shifts were 0.32 V off, where 0.25 was allowed and predicting no change gives 0.44. That supports a large change's direction, and not its size. The other quantities are unchecked. No measured shift was compared for Hg.", "limits": "There is no silicon channel, gate metal or fixed charge, and the layer was put at the interface by hand. The potentials have no explicit long-range electrostatics. PET-MAD's energies favour large dipoles more than r²SCAN's do, so it probably exaggerates differences between layers. The slab's free faces can set its gap. The melt's height is fixed by an assumed volume for each oxide, which the added thickness mostly repeats.", "note": "This is one small glass. Its step scatters from glass to glass by 0.6 to 1.2 V, depending on the layer, so only the mean of many is a prediction. A state's shares are as the DFT code divides it among the atoms, and another division would give other shares.", "zero_of_the_shifts": "The blank only adds HfO₂ to HfO₂, which should shift nothing, yet its vacuum step lies 0.26 ± 0.05 V from that of the stack with no layer, for an unknown cause. So the zero of these shifts is unsure by about that much, and those from the blank were mostly more negative than the measured ones.", "r2SCAN": {"vacuum_step_hafnia_less_silica_eV": 0.044, "slab_gap_eV": 2.15, "highest_filled_state_shares": {"O": 0.95, "Si": 0.0, "Hf": 0.04, "Ta": 0.0, "Hg": 0.0}, "lowest_empty_state_shares": {"O": 0.53, "Si": 0.0, "Hf": 0.03, "Ta": 0.01, "Hg": 0.43}, "threshold_shift_V": -1.869, "largest_force_left_eV_per_angstrom": 0.103, "dopants": {"Hg": {"effective_coordination_number": 2.25, "oxygen_bond_angstrom": 2.055, "share_of_its_oxygens_on_Si": 0.0, "share_of_its_oxygens_on_Hf": 0.75}, "Ta": {"effective_coordination_number": 5.01, "oxygen_bond_angstrom": 1.943, "share_of_its_oxygens_on_Si": 0.1, "share_of_its_oxygens_on_Hf": 0.7}}, "Si_O_Si_bridges": 47, "oxygens_on_one_Si": 2, "O_O_bonds": 0}, "structure_from_the_learned_potentials": {"cell_angstrom": [10.5, 10.5, 29.0], "elements": "O Si O O O O O O Si Si O O O Si O O O Si O O Si O O O Si Si O Si Si Si Si O O O O O O Si Si O Si O Si O O O O O Si Si O O O Si O O O Si O O Si O Si O O Si Si O O O O O Hf O O O Hf O O O O O O O O O Hf O Hf O O O O O O O Hf O O O O O Hf O Hf O O O Hf O Hf Hf Hf O O O Hf O Hf Hf O O O Hf Hf O Hf O Hf O O Hf O O O Hf O Hf Hf Hf O Hf O O O Ta O O O Hg O Hg Ta Ta O O O O O O Hg Ta O O O Hg", "tags": "1100001100011111010100011011000110001000100101011100010010010101011010002121112222112222121221221112211112122222121211112112212221221111121221111111111111111111111111", "positions_angstrom": [[3.504, 5.812, 16.574], [0.894, 0.988, 9.088], [7.84, 9.416, 5.47], [8.157, 5.403, 7.259], [1.144, 0.239, 5.717], [3.814, 4.537, 5.457], [7.497, 9.052, 9.915], [6.578, 0.942, 9.602], [5.002, 1.686, 5.992], [2.759, 5.348, 6.42], [5.724, 2.92, 5.246], [1.469, 7.842, 18.097], [4.941, 9.307, 9.954], [4.744, 8.796, 11.479], [8.643, 4.662, 12.449], [5.099, 4.466, 11.936], [7.448, 3.324, 8.768], [8.872, 5.667, 11.182], [1.737, 1.59, 7.839], [4.264, 7.247, 11.701], [8.158, 5.497, 5.632], [0.932, 2.723, 5.519], [3.029, 6.828, 5.838], [9.104, 4.974, 9.734], [10.274, 8.093, 11.461], [9.995, 9.21, 8.522], [10.059, 8.437, 9.909], [1.432, 2.139, 11.663], [6.322, 9.556, 6.036], [4.019, 7.942, 6.454], [8.679, 4.283, 8.31], [5.419, 5.862, 9.759], [7.629, 6.738, 11.195], [1.177, 5.092, 6.319], [6.14, 9.698, 7.654], [0.122, 8.522, 5.474], [1.376, 0.688, 12.372], [4.744, 5.787, 8.316], [5.435, 4.437, 5.701], [9.903, 0.354, 8.572], [4.519, 5.789, 11.116], [5.652, 0.36, 5.376], [0.051, 3.935, 6.097], [3.183, 4.933, 10.656], [9.838, 3.474, 7.491], [4.948, 2.953, 9.822], [8.956, 8.503, 7.51], [1.795, 10.388, 9.97], [2.009, 9.959, 11.544], [6.146, 2.343, 8.901], [4.578, 7.365, 7.891], [5.369, 8.294, 5.622], [9.338, 4.465, 5.143], [7.568, 8.361, 11.387], [8.583, 6.984, 5.232], [2.973, 9.179, 6.363], [0.715, 2.169, 10.198], [1.333, 9.26, 6.32], [5.412, 1.902, 7.538], [3.025, 2.478, 11.602], [9.041, 8.372, 5.888], [6.225, 8.851, 12.184], [1.845, 1.586, 6.219], [8.943, 8.765, 12.173], [5.596, 4.886, 7.263], [4.036, 3.553, 11.001], [6.284, 9.89, 9.234], [3.397, 1.702, 5.81], [1.193, 8.629, 11.95], [3.217, 5.222, 8.003], [0.969, 8.95, 7.877], [6.674, 5.241, 5.002], [6.421, 7.769, 23.571], [0.364, 4.719, 14.644], [10.377, 6.03, 23.945], [8.395, 2.031, 13.258], [4.978, 4.496, 16.533], [6.494, 9.472, 20.126], [2.319, 9.526, 23.992], [5.124, 9.518, 23.941], [2.637, 4.271, 22.168], [10.418, 4.282, 21.982], [6.402, 5.855, 19.848], [6.405, 3.8, 18.086], [2.319, 6.02, 23.986], [7.893, 0.772, 22.18], [6.419, 0.769, 23.568], [7.565, 9.523, 23.998], [0.139, 4.362, 19.849], [10.424, 0.773, 21.985], [1.514, 0.566, 18.247], [10.369, 2.534, 23.936], [2.643, 0.771, 22.177], [6.467, 5.939, 16.222], [5.174, 7.763, 21.983], [7.896, 7.776, 22.187], [10.423, 7.794, 16.475], [5.288, 8.348, 15.193], [8.57, 7.922, 15.539], [5.167, 4.268, 21.975], [2.313, 2.525, 23.987], [1.262, 2.532, 19.846], [5.264, 0.792, 19.925], [9.189, 9.544, 20.364], [2.688, 9.459, 18.814], [10.426, 7.787, 21.992], [4.145, 2.52, 16.675], [7.89, 4.277, 22.175], [3.757, 6.02, 22.458], [7.56, 2.522, 23.986], [9.008, 6.026, 22.471], [1.17, 4.275, 23.565], [2.586, 2.362, 18.138], [5.172, 0.765, 21.98], [1.31, 8.43, 15.252], [5.122, 6.014, 23.937], [5.469, 7.677, 19.851], [9.451, 8.387, 18.167], [0.03, 7.715, 19.851], [7.941, 2.564, 18.808], [5.118, 2.521, 23.934], [1.49, 4.385, 18.159], [4.001, 4.299, 18.511], [1.175, 7.776, 23.575], [1.17, 0.775, 23.57], [1.318, 6.09, 19.985], [3.759, 9.522, 22.464], [7.565, 6.019, 23.996], [9.003, 2.526, 22.462], [3.993, 6.006, 20.319], [10.375, 9.534, 23.956], [3.754, 2.522, 22.457], [4.049, 2.479, 20.27], [9.47, 3.814, 18.122], [3.984, 9.547, 20.392], [7.955, 9.716, 18.737], [9.259, 2.598, 20.376], [6.415, 4.27, 23.563], [0.177, 0.796, 19.836], [9.012, 9.526, 22.476], [2.644, 7.774, 22.18], [2.807, 6.069, 18.524], [1.365, 2.614, 16.496], [9.351, 6.03, 20.312], [10.468, 5.933, 16.8], [9.704, 3.665, 13.704], [7.127, 10.118, 16.202], [5.131, 3.977, 14.631], [6.698, 8.139, 18.011], [6.632, 3.078, 13.808], [9.192, 3.126, 15.498], [5.451, 0.975, 16.374], [6.783, 7.733, 16.158], [0.161, 4.038, 16.569], [4.007, 7.824, 18.463], [1.228, 9.455, 20.185], [6.726, 0.92, 18.494], [3.979, 0.543, 18.347], [10.215, 6.49, 11.596], [0.592, 3.094, 12.608], [3.276, 8.19, 15.276], [5.415, 4.242, 19.855], [6.568, 2.697, 20.324], [9.197, 0.88, 18.428], [3.54, 9.71, 12.041], [8.05, 0.601, 14.708]]}, "structure_after_r2SCAN": {"cell_angstrom": [10.5, 10.5, 29.0], "elements": "O Si O O O O O O Si Si O O O Si O O O Si O O Si O O O Si Si O Si Si Si Si O O O O O O Si Si O Si O Si O O O O O Si Si O O O Si O O O Si O O Si O Si O O Si Si O O O O O Hf O O O Hf O O O O O O O O O Hf O Hf O O O O O O O Hf O O O O O Hf O Hf O O O Hf O Hf Hf Hf O O O Hf O Hf Hf O O O Hf Hf O Hf O Hf O O Hf O O O Hf O Hf Hf Hf O Hf O O O Ta O O O Hg O Hg Ta Ta O O O O O O Hg Ta O O O Hg", "tags": "1100001100011111010100011011000110001000100101011100010010010101011010002121112222112222121221221112211112122222121211112112212221221111121221111111111111111111111111", "positions_angstrom": [[2.957, 6.597, 16.616], [0.882, 1.012, 9.11], [7.84, 9.416, 5.47], [8.157, 5.403, 7.259], [1.144, 0.239, 5.717], [3.814, 4.537, 5.457], [7.55, 9.147, 9.913], [6.539, 0.97, 9.61], [5.002, 1.686, 5.992], [2.759, 5.348, 6.42], [5.724, 2.92, 5.246], [0.805, 8.594, 18.12], [4.976, 9.282, 9.95], [4.78, 8.814, 11.49], [8.541, 4.702, 12.335], [5.036, 4.46, 11.92], [7.448, 3.324, 8.768], [8.87, 5.722, 11.127], [1.737, 1.59, 7.839], [4.306, 7.267, 11.711], [8.158, 5.497, 5.632], [0.932, 2.723, 5.519], [3.029, 6.828, 5.838], [9.127, 5.013, 9.691], [10.312, 8.097, 11.448], [9.995, 9.21, 8.522], [10.085, 8.424, 9.893], [1.322, 2.162, 11.751], [6.322, 9.556, 6.036], [4.019, 7.942, 6.454], [8.679, 4.283, 8.31], [5.41, 5.861, 9.76], [7.653, 6.816, 11.11], [1.177, 5.092, 6.319], [6.14, 9.698, 7.654], [0.122, 8.522, 5.474], [1.384, 0.677, 12.384], [4.744, 5.787, 8.316], [5.435, 4.437, 5.701], [9.903, 0.354, 8.572], [4.501, 5.808, 11.117], [5.652, 0.36, 5.376], [0.051, 3.935, 6.097], [3.154, 4.993, 10.626], [9.838, 3.474, 7.491], [4.878, 2.963, 9.809], [8.956, 8.503, 7.51], [1.807, 10.416, 9.959], [2.036, 9.982, 11.529], [6.116, 2.369, 8.914], [4.578, 7.365, 7.891], [5.369, 8.294, 5.622], [9.338, 4.465, 5.143], [7.613, 8.426, 11.375], [8.583, 6.984, 5.232], [2.973, 9.179, 6.363], [0.655, 2.164, 10.247], [1.333, 9.26, 6.32], [5.412, 1.902, 7.538], [2.905, 2.574, 11.632], [9.041, 8.372, 5.888], [6.264, 8.892, 12.176], [1.845, 1.586, 6.219], [8.996, 8.792, 12.152], [5.596, 4.886, 7.263], [3.95, 3.584, 10.98], [6.293, 9.914, 9.235], [3.397, 1.702, 5.81], [1.245, 8.627, 11.911], [3.217, 5.222, 8.003], [0.969, 8.95, 7.877], [6.674, 5.241, 5.002], [5.754, 8.586, 23.611], [0.019, 5.102, 14.54], [9.71, 6.847, 23.984], [7.913, 2.412, 13.412], [4.431, 5.264, 16.587], [5.841, 10.292, 20.148], [1.652, 10.344, 24.031], [4.456, 10.335, 23.98], [1.97, 5.088, 22.207], [9.751, 5.099, 22.021], [5.762, 6.678, 19.935], [5.797, 4.638, 18.144], [1.652, 6.838, 24.025], [7.226, 1.589, 22.22], [5.752, 1.586, 23.607], [6.898, 10.34, 24.037], [-0.513, 5.198, 19.882], [9.757, 1.59, 22.024], [0.888, 1.382, 18.336], [9.702, 3.351, 23.975], [1.976, 1.588, 22.216], [5.934, 6.694, 16.312], [4.507, 8.58, 22.022], [7.229, 8.593, 22.226], [9.827, 8.565, 16.486], [4.729, 9.036, 15.198], [7.959, 8.736, 15.559], [4.5, 5.085, 22.014], [1.646, 3.342, 24.026], [0.608, 3.377, 19.857], [4.638, 1.6, 19.98], [8.538, 10.355, 20.386], [2.026, 10.252, 18.867], [9.759, 8.604, 22.031], [3.621, 3.3, 16.73], [7.223, 5.094, 22.214], [3.09, 6.837, 22.498], [6.893, 3.34, 24.026], [8.341, 6.843, 22.51], [0.502, 5.092, 23.604], [2.05, 3.128, 18.286], [4.505, 1.582, 22.019], [0.748, 9.237, 15.324], [4.455, 6.831, 23.976], [4.814, 8.5, 19.901], [8.809, 9.149, 18.18], [-0.63, 8.517, 19.896], [7.31, 3.38, 18.853], [4.451, 3.338, 23.973], [0.806, 5.294, 18.178], [3.363, 5.082, 18.559], [0.508, 8.593, 23.614], [0.503, 1.592, 23.609], [0.681, 6.91, 20.048], [3.092, 10.339, 22.503], [6.898, 6.836, 24.035], [8.336, 3.344, 22.501], [3.346, 6.813, 20.342], [9.708, 10.351, 23.995], [3.087, 3.339, 22.496], [3.366, 3.264, 20.276], [8.857, 4.596, 18.096], [3.331, 10.351, 20.425], [7.31, 10.502, 18.76], [8.605, 3.427, 20.403], [5.748, 5.087, 23.602], [-0.477, 1.609, 19.879], [8.345, 10.343, 22.515], [1.977, 8.591, 22.219], [2.181, 6.874, 18.561], [0.928, 3.426, 16.596], [8.695, 6.838, 20.323], [9.866, 6.672, 16.475], [9.515, 3.826, 13.735], [6.481, 10.779, 16.448], [4.829, 4.733, 14.704], [6.066, 8.849, 18.104], [6.31, 3.668, 14.037], [8.844, 3.584, 15.534], [4.862, 1.718, 16.467], [6.196, 8.489, 16.239], [-0.364, 4.773, 16.592], [3.36, 8.644, 18.492], [0.572, 10.247, 20.221], [6.098, 1.749, 18.557], [3.344, 1.341, 18.394], [10.23, 6.496, 11.577], [0.425, 3.003, 12.761], [2.713, 8.933, 15.349], [4.778, 5.08, 19.916], [5.898, 3.513, 20.367], [8.565, 1.679, 18.458], [3.574, 9.753, 12.009], [7.508, 1.107, 14.924]]}, "run_times": ["melt and quench of 2 cells with the learned potential PET-MAD, 64 runs (166 atoms): 2,967 to 5,848 s each on 4 vCPUs (AMD EPYC, Intel Xeon).", "r²SCAN relaxation, 120 runs (166 atoms): 178 to 1,209 s each on 16 vCPUs (AMD EPYC, Intel Xeon).", "HSE06 single point, 3 runs (166 atoms): 631 to 930 s each on 16 vCPUs (AMD EPYC, Intel Xeon)."]}